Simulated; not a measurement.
{"film": "amorphous In₂O₃", "defect": "one H in an oxygen vacancy", "method": "Plane-wave PAW DFT in VASP 6.6.1, with the potentials In_d, Ga_d_GW, Zn, O and H, at 450 eV, in a periodic amorphous cell of about 72 metal atoms, made self-consistent at the one k-point (¼, ¼, ¼). Each run begins with a rough one in PBEsol, which in a charged cell gives a BRMIX warning, as it starts from neutral atoms. Every run is a single point at a structure that r²SCAN relaxed in our DFT code, in a cell that a learned potential had quenched. A defect's structure is a minimum from a search about one site. It needn't be the lowest there, nor its charge the stable one. The cell has one defect for about 100 O, and a uniform background cancels any charge. Its O are matched to the perfect film's by the least movement, which also names any vacant site, and a distance from the defect is from the nearest of that site and its H. r²SCAN and LAK are meta-GGAs, and HSE06 is a screened hybrid. A quadrupole coupling, as NMR sees it, is C_Q = eQV_zz/h, where V_zz is the largest principal value in size of the electric field gradient at the nucleus, with the atoms at rest and no spin. η is that tensor's asymmetry, from 0 to 1, and near 1 the sign of C_Q means little. Q is 2.85783 for ²H, −25.58 for ¹⁷O, 772 for ¹¹⁵In, 107 for ⁷¹Ga and 122 for ⁶⁷Zn, in mb (Pyykkö, Mol. Phys. 116, 1328, 2018), the last good to 8%. The cores are frozen, so their polarisation is left out. The atoms described are any H, any hydroxyl's O, the nearest metal to any H on metal and, where electrons are trapped, the nearby metal or pair of metals whose spheres gain most s electrons in r²SCAN. Beside an H, those must also match the metals that hold the electrons in our DFT code. If that leaves no O or no metal, the most changed one is added, which is that within 4 Å whose 1s level the defect moves most, up or down. In, Ga and Zn count as bonded to O within 2.65, 2.35 and 2.5 Å, and to H within 2.45, 2.2 and 2.25, and H to O within 1.3.", "film's_making": "The film is modelled by 7 cubic, periodic and stoichiometric cells of 180 atoms, with no surface and no hydrogen of their own. A learned potential cooled each from a melt, at 30 K/ps from 1,900 to 700 K, at no pressure. Most compositions were cooled more slowly, but those like this one then tend to crystallise. 5 more of this film's cells were dropped for beginning to crystallise. r²SCAN relaxed the cells to zero pressure, though a cube keeps a shear stress of about 1 GPa, and aged them: it put a vacancy (neutral, and +2) or a proton at each O, or a hydride beside each metal atom, relaxed, undid that and relaxed again, and kept any form that was over 0.04 eV lower with no O–O or metal–metal bond. A wider search can still find lower ones. A sputtered or ALD film isn't made so, and its structure may differ.", "known_errors": "Against PySCF's r²SCAN with all electrons in 11 small molecules, the gradients at In, Ga and Zn were on average 10 to 12% too small with the usual potentials, and 2 to 4% with semicore ones, which free the next s and p shells. With either they were about 4% too small at O, and 3% too large at H. In four cells of amorphous InGaZnO₄, semicore potentials raised In's by 10%, Ga's by 9% and Zn's by 4%. No value here is corrected for that. In five defects' cells with the usual potentials, a cutoff of 600 eV or four k-points moved an element's in r²SCAN by under 1% on average. No larger cell was tried, and no second code has repeated a film.", "lab_check": "Against seven measured couplings of Zn, Ga and O in crystalline oxides and hydroxides, r²SCAN's median miss was 20%, which misses our bar of 15%, LAK's 20% and HSE06's 18%. r²SCAN's were 20 to 26% too small at three Ga, 43% at the one Zn, and up to 17% too large at three O. With semicore potentials, which we tried afterwards, its median miss was 18%. We found none at In or H, or in a film.", "series": "Quadrupole couplings: single H atoms in oxygen vacancies in amorphous In₂O₃", "cell": {"name": "cell 5, site 174", "atoms_with_no_defect": "In72 O108", "side_Å": 13.43, "film's_density_g/cm³": 6.77}, "charge": "+1", "hydrogen_is": "H on metal", "metals_about_the_vacant_site_in_the_perfect_film": "In3", "atoms_within_4_Å_of_the_defect_or_described_below,_by_their_numbers_in_this_cell,_xyz_in_Å": "the vacant site: -0.53 0.05 -0.32; H 179: 0.00 0.00 0.00; In 60: 0.20 -1.84 0.35; In 41: 1.29 1.38 -0.48; In 67: -1.70 0.05 -2.15; O 121: -1.98 1.20 0.88; O 131: -0.34 1.79 -1.88; O 108: -1.19 -2.06 -1.34; O 146: 2.55 0.08 0.75; O 74: 0.20 -1.26 2.43; O 133: 1.64 -2.13 -1.15; In 54: -1.34 0.67 2.73; In 57: -1.52 3.01 -0.24; O 120: 0.52 3.11 0.51; O 93: 2.30 0.60 -2.26; O 91: -0.25 -0.50 -3.65; In 24: 1.89 -0.03 2.87; O 92: -3.67 -0.53 -1.65; In 22: -3.93 0.80 0.16; O 163: -3.20 2.27 -1.30; In 55: 0.44 -2.42 -2.82; In 37: 3.36 -1.02 -1.13; O 73: 0.49 1.55 3.32; O 111: -0.22 -3.87 0.54", "nuclei": [{"nucleus": "²H of atom 179", "is": "an H on metal", "neighbours_(and_how_many_O_each_metal_has)": "In at 1.88 Å (4 O), In at 1.95 Å (5 O); nearest O at 2.48 and 2.62 Å", "C_Q_MHz": {"r²SCAN": 0.053, "LAK": 0.055, "HSE06": 0.055}, "η": {"r²SCAN": 0.19, "LAK": 0.19, "HSE06": 0.19}}, {"nucleus": "¹⁷O of atom 108", "is": "the most changed O within 4 Å", "neighbours_(and_how_many_O_each_metal_has)": "In at 2.20 Å (4 O), In at 2.23 Å (6 O), In at 2.32 Å (5 O), In at 2.42 Å (5 O)", "from_the_defect_Å": 2.43, "in_the_perfect_film": "In at 2.13 Å (5 O), In at 2.14 Å (6 O), In at 2.26 Å (5 O)", "moved_from_there_Å": 0.55, "in_the_perfect_film_in_r²SCAN": {"C_Q_MHz": 2.96, "η": 0.95}, "C_Q_MHz": {"r²SCAN": 2.22, "LAK": 2.18, "HSE06": 2.27}, "η": {"r²SCAN": 0.9, "LAK": 0.85, "HSE06": 0.95}}, {"nucleus": "¹¹⁵In of atom 60", "is": "the nearest metal to an H on metal", "neighbours": "O at 2.08, 2.10, 2.16 and 2.20 Å; H at 1.88 Å; nearest metal In at 3.23 Å", "from_the_defect_Å": 1.88, "in_the_perfect_film": "O at 2.07, 2.09, 2.11, 2.22 and 2.26 Å; nearest metal In at 3.18 Å", "moved_from_there_Å": 0.2, "in_the_perfect_film_in_r²SCAN": {"C_Q_MHz": 274, "η": 0.76}, "C_Q_MHz": {"r²SCAN": 265, "LAK": 262, "HSE06": 277}, "η": {"r²SCAN": 0.31, "LAK": 0.32, "HSE06": 0.3}}], "other_atoms_within_4_Å": {"columns": "the atom (and its neighbours), its distance from the defect in Å, C_Q in MHz in the perfect film in r²SCAN, the same here in r²SCAN, LAK and HSE06, and η here in r²SCAN", "rows": ["In 41 (5 O and 1 H, was 6 O) 1.95 -89 -89 -87 -96 0.97", "In 67 (5 O, was 6 O) 2.17 255 -239 -237 -250 0.39", "O 121 (In3) 2.21 4.37 4.84 4.54 5.09 0.82", "O 131 (In5) 2.35 -1.54 -3.18 -3.12 -3.29 0.26", "O 146 (In4) 2.66 1.88 1.87 1.81 1.88 0.74", "O 74 (In4) 2.75 -1.39 -2.29 -2.02 -2.45 0.50", "O 133 (In3) 2.93 5.41 5.55 5.14 5.78 0.31", "In 54 (5 O) 3.11 -259 -273 -271 -291 0.68", "In 57 (6 O) 3.12 -153 -121 -121 -129 0.51", "O 120 (In4, was In3) 3.19 -2.95 -2.13 -1.99 2.28 0.97", "O 93 (In4) 3.28 -2.64 -2.69 -2.51 -2.81 0.73", "O 91 (In4) 3.39 1.53 1.70 1.65 1.72 0.35", "In 24 (6 O) 3.44 -208 -204 -201 -215 0.27", "O 92 (In4) 3.46 2.45 -2.71 -2.53 -2.88 0.62", "In 22 (6 O, was 5 O) 3.51 245 286 283 300 0.38", "O 163 (In3, was In4) 3.61 -3.06 -3.21 -2.98 -3.43 0.63", "In 55 (6 O) 3.64 282 -281 -279 -297 0.97", "In 37 (6 O) 3.69 -149 -153 -152 -161 0.60", "O 73 (In4) 3.70 -1.76 -1.86 -1.71 -1.99 0.54", "O 111 (In3) 3.91 5.81 6.18 5.71 6.48 0.18"]}, "run_times": ["r²SCAN ground state, with core levels and field gradients, in VASP, 2 runs (180 atoms): 538 to 911 s each on 16 vCPUs (AMD EPYC, Intel Xeon).", "LAK ground state, with core levels and field gradients, in VASP (180 atoms): 851 s on 16 vCPUs (Intel Xeon).", "HSE06 ground state, with core levels and field gradients, in VASP (180 atoms): 2,740 s on 16 vCPUs (AMD EPYC)."]}